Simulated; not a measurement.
{"formula": "AlTaO4", "space_group": "Pbcn", "property": "point defect", "of": {"defect": "W on Ta's site"}, "method": {"name": "HSE06 supercell at one k-point, with the atoms held where r²SCAN left them after a search in PBEsol, and corrected for its size", "program": "VASP 6.6.1, with our DFT code for the band gap and the permittivities, and pydefect 0.10.1 for the correction", "known_error": "Twenty donors' levels were 0.13 eV from measured ones on average, but the eight deeper than 0.1 eV were 0.3 off and the worst 1.2."}, "notes": ["Charges from +1 to −3 were calculated, in a supercell of 96 atoms whose images lie 9.5 Å apart. There, at one mean-value k-point, away from Γ, VASP relaxed 19 defect structures with PBEsol, and then, with r²SCAN, the best at each charge that the defect held. A relaxation stops, often at its first step in the second functional, once it is predicted to gain under 4 meV more in the first or 8 meV in the second, and that gain is counted. One that runs out of steps may have up to 50 meV left. The size correction (after Kumagai and Oba) uses a static permittivity of 17 to 46 by axis.", "Each charge's spin was chosen in PBEsol, at a k-point that splits degenerate levels, so a higher one may be the true one. Only the nearest neighbours are listed, so longer bonds may be left out.", "The remaining notes are on the crystal's structure and ground state.", "In a wide-gap oxide of Ti, V, Nb, Ta, Mo or W, the gap in r²SCAN is typically 0 to 15% below the measured edge of absorption, by our tests."], "caution": "Some of these results are doubtful; see the notes after them.", "structure": {"cell": {"a": 4.473, "b": 11.286, "c": 4.759}, "sites": [["Al", "4c", 0, 0.0651, 0.25], ["Ta", "4c", 0, 0.3319, 0.25], ["O", "8d", 0.2261, 0.1873, 0.081], ["O", "8d", 0.2329, 0.0573, 0.5771]], "relaxed_in": "r²SCAN", "starting_structure": "a measured one from the Crystallography Open Database"}, "values": {"host_band_gap_eV": 4.96, "stable_charges": [1, 0, -1, -2], "transition_levels": [{"charges": "+1/0", "above_valence_band_eV": 3.36, "below_conduction_band_eV": 1.6}, {"charges": "0/-1", "above_valence_band_eV": 3.88, "below_conduction_band_eV": 1.08}, {"charges": "-1/-2", "above_valence_band_eV": 4.74, "below_conduction_band_eV": 0.22}]}, "ground_state": {"method": "r²SCAN", "program": "our DFT code", "energy_above_hull_meV_per_atom": 0, "magnetic_order": "none"}, "notes_on_the_results": {"notes": ["VASP then ran HSE06 on four of the defect's structures and on the perfect cell, with the atoms held. Those are the states that were stable in r²SCAN or might become so, and the hybrid hasn't tested any other charge. The valence-band top is the perfect cell's highest level, moved by r²SCAN's step from its k-point to the true top, and the gap of 5.0 eV is HSE06's by our DFT code. These values leave out spin–orbit coupling, which narrows the ground state's gap by 0.02 eV.", "As the Fermi level rises through the gap, the defect's charge goes from +1 to 0, then −1, then −2. (+1/0) lies 3.36 eV above the valence-band top and 1.60 eV below the conduction-band bottom. (0/−1) lies 3.88 eV above the valence-band top and 1.08 eV below the conduction-band bottom. (−1/−2) lies 4.74 eV above the valence-band top and 0.22 eV below the conduction-band bottom.", "Counting from the valence-band top, the study from r²SCAN's energies, in the same gap, has (+1/0) at 3.59 eV; (0/−1) at 4.02 eV; (−1/−2) at 4.63 eV.", "At a charge of +1, it has 6 O at 1.86 to 2.01 Å, where Ta had 6 O at 1.91 to 2.08 Å. At a charge of 0, with one unpaired electron and 90% of the atoms' spin on one W, it has 6 O at 1.93 to 2.05 Å, where Ta had 6 O at 1.91 to 2.08 Å. At a charge of −1, with two unpaired electrons and 91% of the atoms' spin on one W, it has 6 O at 1.97 to 2.09 Å, where Ta had 6 O at 1.91 to 2.08 Å. At a charge of −2, with three unpaired electrons and 82% of the atoms' spin on one W, it has 6 O at 2.03 to 2.09 Å, where Ta had 6 O at 1.91 to 2.08 Å.", "At a charge of −2, HSE06 leaves a force of 0.8 eV/Å, net of any in the perfect cell, on an atom, so that state might gain up to some tenths of an eV by relaxing.", "Where W has a partly filled d or f shell, its levels are less sure, since its structures and spins are r²SCAN's, and a hybrid too can misplace such a shell. That near the conduction-band bottom, and at so high a charge, (−1/−2) may not lie in the gap at all, given the error of the correction for the cell's size.", "In the study in r²SCAN, the last electron at a charge of −2 is bound hardly more deeply, if at all, than one that traps itself in the perfect crystal, which gains 0.25 eV with its self-interaction avoided. So it may belong or pass to the host, and that charge may not be stable. In such a compound of Ta, HSE06's gap may be too wide as well as too narrow, and the levels' depths err with it."]}, "run_times": {"this_property": ["Our DFT code, r²SCAN single point (24 atoms, 40 k-points): 12 s on 4 vCPUs (Intel Xeon Platinum 8259CL).", "Our DFT code, HSE06 single point with band energies (24 atoms, 30 k-points, bands at 3 k-points): 61 s on 16 vCPUs (AMD EPYC).", "Our DFT code, r²SCAN single point with band energies (24 atoms, 108 k-points, bands at 4 k-points): 14 s on 4 vCPUs (AMD EPYC).", "Our DFT code, r²SCAN DFPT Γ-point phonons, permittivity and Born charges with their ground state (24 atoms, 40 k-points, further k-points of its own for the field's response): 39 s on 16 vCPUs (AMD EPYC).", "pydefect, finite-size charge corrections, 24 runs: 2 to 4 s each on 4 vCPUs, summing to 67 s.", "Its runs, timed or not, include those on the perfect crystal, and the semilocal search for the defect's structures."]}}